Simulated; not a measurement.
{"fragment": "Ru(OH)", "formula": "RuHO", "face": "Ru(0001)", "about": "Part of a network of reactions for the thermal atomic layer deposition of Ru on itself. The slab was cut from the crystal at rev-vdW-DF2's lattice (a = 2.711, c = 4.276 Å), and is 6.4 Å thick, with its lowest 50% of atoms held. In rev-vdW-DF2's tests of this slab with Cl, CO and an adatom, a finer k-mesh than the energies' moved an energy of adsorption by up to 0.01 eV (0.5%), a wider cell (where the site was the same) by 0.01 eV (0.6%), and more held layers by 0.07 eV (3.3%), where the percentages are of those energies' mean size.", "method": "Plane-wave PAW DFT. rev-vdW-DF2 made the structures and vibrations, from starts that learned potentials proposed, and r²SCAN+rVV10, optB88-vdW and RPBE are single points on those structures. optB88-vdW is close kin to rev-vdW-DF2, so their agreement shows little, and RPBE has no dispersion, so it binds large fragments too weakly. A star marks what is adsorbed. Each fragment is alone in its cell on a clean face, where a film that grows is crowded and rough. Energies are electronic, with no zero-point energy unless they say so. The slab is Ru64, with its lowest 32 atoms held, in a cell of 1.02 nm² by 22.5 Å, with a dipole correction. Its k-mesh is 2×2 shifted for structures and 3×3 shifted for energies, which are extrapolated from a Gaussian smearing of 0.2 eV. Each energy had a search for lower electronic states. rev-vdW-DF2's also tested for a magnet, and the other methods have spin only where it found one. Free molecules and solids were relaxed in rev-vdW-DF2 too, in cells and meshes of their own, and each method has one cutoff for them and the slab. Atoms count as bonded within 1.22 times the sum of their covalent radii plus 0.1 Å, and hollows of different stacking aren't told apart. Wavenumbers are with the slab held still, so by the reduced mass the stretch of a bond to one of its atoms is too low, by up to about half where that atom is much the lighter.", "search": "The learned potential PET-MAD relaxed 40 starts, which were made by docking it at random sites. It then tried 16 changes to the lowest. Another learned potential relaxed 48 more starts. DFT relaxed 2 of the proposed structures.", "known_errors": ["Against 9 binding energies of H, O and small molecules on Ru, Rh and Ir, derived from measurements, the mean absolute error was 0.33 eV (29% of the mean size) in rev-vdW-DF2, 0.49 (43%) in r²SCAN+rVV10, 0.33 (29%) in optB88-vdW and 0.29 (25%) in RPBE. In rev-vdW-DF2, all of them were too strong. RPBE's error is mostly that of NH₃ and two alkanes, which it binds too weakly or not at all. In rev-vdW-DF2, 7 differences between them of over 0.2 eV (0.61 on average) were 25% off, and 100% had the right sign. So rev-vdW-DF2 missed our pass mark (0.2 eV and 25%, with differences under 50% off and 85% right in sign). Trends between faces are barely tested. No measured case had a halogen, a precursor or a large ligand, or was on Mo or a compound.", "In all 26 whole reactions that were checked against tabulated enthalpies (of metal halides, carbonyls and RuO₄), all four methods put the way from the gaseous precursor to the film too far uphill, by a mean 1.6 to 1.9 eV a molecule (47% to 57% of the mean size). Their spread doesn't show this error, and how it's shared among the steps is unknown.", "A random 75 early fragments were searched again, about three times as hard and from another seed. In rev-vdW-DF2 that found a state over 0.1 eV lower (3% of a mean formation energy) in 6 of them, by at most 0.8 eV. The larger ones among them had had about 50 to 65 starts on PET-MAD, where later ones have 112."], "formation_energy_eV": {"reaction": "Ru(solid) + H2O(g) → Ru(OH)* + 0.5 H2(g)", "rev-vdW-DF2": 0.5, "r²SCAN+rVV10": 0.45, "optB88-vdW": 0.39, "RPBE": 0.6, "range": "0.21 eV, 43% of their mean size (0.11 eV without RPBE)", "signs": "agree"}, "in_rev-vdW-DF2": {"bonded": "Ru to 3 Ru", "bonds_to_the_slab_Å": {"Ru1–Ru(s)": [2.36, 2.41, 2.42]}, "own_bonds_Å": {"Ru1–O2": 1.88, "O2–H3": 0.98}, "bader_charge_e": -0.07, "bader_charges_e": {"Ru1": 0.37, "O2": -1.0, "H3": 0.56}, "work_function_eV": {"clean": 5.3, "with_it": 5.24}, "d_band_centre_of_the_bonded_atoms_when_clean_eV": -1.46, "largest_move_of_a_slab_atom_Å": 0.13, "wavenumbers_cm-1": "60 67 98 143 176 199 622 639 3646", "poses_and_their_eV_above_it_on_the_structures_mesh": [["Ru to 3 Ru", 0.0], ["Ru to 3 Ru; O to 1 Ru", 0.42]], "structure_Å": "Ru1 0.00 0.00 1.76; O2 0.05 -0.01 3.64; H3 0.38 0.79 4.10; Ru(s) -1.45 -0.89 0.05; Ru(s) 1.46 -0.88 0.05; Ru(s) 0.01 1.64 0.06"}, "run_times": ["a search for a fragment's poses with the learned potential PET-MAD (67 atoms): 89 s on 16 vCPUs (AMD EPYC).", "relaxations with a learned potential, and not DFT (67 atoms): 4 s on one shared H100.", "rev-vdW-DF2 relaxation of a slab, 3 runs (64 to 67 atoms): 29 to 111 s each on 16 vCPUs (AMD EPYC).", "rev-vdW-DF2 single point on a slab, with a search for lower electronic states, 3 runs (64 to 67 atoms): 16 to 310 s each on 16 vCPUs (AMD EPYC).", "r²SCAN+rVV10 single point on a slab, with a search for lower electronic states, 2 runs (64 to 67 atoms): 107 to 130 s each on 16 vCPUs (AMD EPYC).", "optB88-vdW single point on a slab, with a search for lower electronic states, 2 runs (64 to 67 atoms): 32 to 36 s each on 16 vCPUs (AMD EPYC).", "RPBE single point on a slab, with a search for lower electronic states, 2 runs (64 to 67 atoms): 24 to 27 s each on 16 vCPUs (AMD EPYC).", "rev-vdW-DF2 force constants of an adsorbate by finite differences in the DFT code (67 atoms): 188 s on 16 vCPUs (AMD EPYC)."]}